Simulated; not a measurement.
{"formula": "Sr2MgFeO6", "space_group": "Fm-3m", "property": "magnetic ordering temperature, exchange couplings and magnons", "method": {"name": "r²SCAN linear response, with a classical Monte Carlo", "program": "The DFT code and UppASD 6.0.2"}, "notes": ["The spins are turned slightly, with all the electrons free to relax, and the energy is mapped on E = −Σ J e·e over pairs of unit vectors, so a positive J favours parallel spins.", "The response leaves out the U with which the crystal was relaxed.", "The Curie–Weiss temperature is much rougher than an ordering temperature, and can have the wrong sign where couplings compete.", "A coupling's neighbours are the number of such pairs that an atom of its first site has, on average.", "The remaining notes are on the crystal's structure and ground state.", "r²SCAN+U can choose the wrong magnetic order, or give one to a crystal that really has none."], "caution": "Some of these results are doubtful; see the notes after them.", "values": {"curie_temperature_K": 166, "mean_field_temperature_K": 187, "curie_weiss_temperature_K": 187, "model_keeps_the_order": true, "magnon_bandwidth_meV": 28, "spin_wave_stiffness_meV_Å2": 205, "exchange_stiffness_pJ_per_m": 2.8, "mean_spins_with_what_they_induce_μB": {"Fe": 4.0}, "chief_couplings": [{"pair": "Fe–Fe", "distance_Å": 5.47, "neighbours": 12, "J_meV": 2.45}, {"pair": "Fe–Fe", "distance_Å": 7.74, "neighbours": 6, "J_meV": 1.58}, {"pair": "Fe–Fe", "distance_Å": 9.48, "neighbours": 24, "J_meV": 0.24}, {"pair": "Fe–Fe", "distance_Å": 10.94, "neighbours": 12, "J_meV": 0.19}]}, "structure": {"cell": {"a": 7.736}, "sites": [["Sr", "8c", 0.25, 0.25, 0.25], ["Mg", "4a", 0, 0, 0], ["Fe", "4b", 0.5, 0.5, 0.5], ["O", "24e", 0.2625, 0, 0]], "relaxed_in": "r²SCAN+U (U = 2.5 eV on Fe)", "starting_structure": "a calculated one from the Alexandria database"}, "ground_state": {"method": "r²SCAN+U", "program": "dft", "energy_above_hull_meV_per_atom": 57, "magnetic_order": "ferromagnetic"}, "notes_on_the_results": {"notes": ["An oxide or a halide without a gap is often a false metal, whose couplings can be far from the real crystal's.", "In this calculation it is a metal. The moment on O (0.26 μB) counts as induced, and not as a spin. Induced moments are by Hirshfeld's partitioning.", "All of one atom's couplings add up to: Fe +48.3 meV. The model fades them out between 12 and 24 Å, and each sum is of the faded ones, though the chief couplings are given whole.", "In the model this order is stable against every small turn, so no spiral, canting or other order lies lower.", "The magnons are from linear spin-wave theory without anisotropy. The higher magnons would be broadened by the electrons' spin flips.", "The response is on a k-mesh of 729 points, with a smearing of 0.1 eV.", "A metal's distant couplings converge slowly. In our test on 142 metals of up to 16 atoms, by the force theorem, a k-mesh 1.5 times as fine, with the couplings faded out by 36 Å, changed the mean-field temperature by a median 1%. It changed those stiffnesses and magnon speeds that we would give as values by a median 3%, and one in ten by over 14%, and it reversed the order's stability against small turns in 9 of the metals.", "The remaining notes are on the crystal's structure and ground state.", "The Fe ions lie on a symmetry axis and, by a rough count from the net moment, may have their d level partly filled. Uniform strains that split it led to no clearly lower state, but no run started from a Jahn–Teller distortion that alternates from ion to ion. So r²SCAN+U could have missed a gap that needs such a distortion, or an order of the orbitals or charges.", "The crystal comes out as a metal with its U, which suits insulators: a U favours moments, and an order of charges or orbitals that would open a gap can be missed."]}, "run_times": {"this_property": ["r²SCAN single point (10 atoms, 5×5×5 k-mesh, spin-polarised, light settings): 6 s on 4 vCPUs (AMD EPYC).", "r²SCAN single point with exchange couplings (10 atoms, 9×9×9 k-mesh, spin-polarised): 3.8 min on 4 vCPUs (Intel Xeon).", "UppASD, classical Heisenberg Monte Carlo temperature scan with the model's ground state and spin waves (1 spin and 265 couplings per cell, supercells of some thousands of spins): 3.8 min on 2 vCPUs (AMD EPYC).", "Together these used 23 vCPU-minutes."]}}